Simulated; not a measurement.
{"formula": "ScNbO4", "space_group": "P2/c", "property": "large polarons", "method": {"name": "r²SCAN, by Fröhlich's model and Feynman's solution of it, from the band masses, the Born charges and the vibrations at Γ", "program": "dft", "known_error": "In our tests on six simple semiconductors and halides, the electrons' coupling lay within 20% of the value that follows from measurements in five (listed by Devreese, arXiv:cond-mat/0004497) and was half of it in CuCl (whose measured phonon we took from memory), and holes, edges of d or f bands and compounds of Pb, Bi or Po weren't tested."}, "notes": ["Masses are in electron masses, at the polar phonons' energy from each band edge, and α is the Fröhlich coupling. The model leaves out short-range forces, which can trap a carrier whatever its α.", "Here k is in the reciprocal vectors of the cell that is given.", "The remaining notes are on the crystal's structure and ground state.", "In a wide-gap oxide of Ti, V, Nb, Ta, Mo or W, the gap in r²SCAN is typically 0 to 15% below the measured edge of absorption, by our tests."], "values": {"electron_frohlich_coupling": 2.99, "electron_polaron_binding_meV": 268, "electron_polaron_mass_m_e": 5.1, "hole_frohlich_coupling": null, "hole_polaron_binding_meV": null, "hole_polaron_mass_m_e": null, "mean_longitudinal_polar_phonon_meV": 86}, "structure": {"cell": {"a": 4.822, "b": 5.688, "c": 5.092, "beta": 91.07}, "sites": [["Sc", "2e", 0, 0.1824, 0.25], ["Nb", "2f", 0.5, 0.6839, 0.25], ["O", "4g", 0.2361, 0.1144, 0.5927], ["O", "4g", 0.2815, 0.3938, 0.0622]], "relaxed_in": "r²SCAN", "starting_structure": "a calculated one from the Materials Project"}, "ground_state": {"method": "r²SCAN", "program": "dft", "energy_above_hull_meV_per_atom": 0, "magnetic_order": "none"}, "notes_on_the_results": {"notes": ["ε∞ is 4.98 and ε₀ is 25.1, and 1/ε∞ − 1/ε₀, as a mean over directions, is 0.160. The longitudinal polar modes that screen most lie between 54 and 104 meV.", "Electrons, at Γ: the conductivity mass is 2.6, and α uses ⟨√m⟩² = 2.1. Summed over the polar modes, α is 2.99, and with a mean phonon of 86 meV the length √(ħ/2mω) is 4.5 Å. The polaron is bound by 268 meV, and its mass is 5.1. So heavy a carrier, with so short a length, may really be a small polaron, which this model doesn't describe. Another valley at a point near k = (0.4, 0, 0.44), 0.08 eV further from the gap, is left out.", "Holes, at a point near k = (0.07, 0, −0.35): the conductivity mass is 3.6, and α uses ⟨√m⟩² = 3.1. Summed over the polar modes, α is 3.60, and with a mean phonon of 86 meV the length √(ħ/2mω) is 3.8 Å. The polaron is bound by 326 meV, and its mass is 8.4. So heavy a carrier, with so short a length, may really be a small polaron, which this model doesn't describe. Many carriers would lie further from the edge than the band was followed, so the conductivity mass and the polaron's mass are rough. None of these numbers for the holes counts as a value, since in r²SCAN another valley at a point near k = (0.37, 0, 0.07), or a flat stretch of the band, lies within 0.05 eV of their edge, and the model leaves that out.", "Each band within 0.12 eV of an edge is calculated out to 0.4 Å⁻¹ from it, and interpolated smoothly between the calculated directions. The conductivity mass is from the carriers' mean squared speed in those bands, by Boltzmann's weights. Their kT is set to two fifths of the phonons' energy, so that a parabolic band's current would be carried at that energy.", "For the coupling and the range of masses, a band is taken as a parabola in each direction, which understates α and the polaron's mass where it flattens further out. Where it doesn't reach the phonons' energy, the parabola is fitted where it comes nearest to that, and is rough. In the coupling, a split-off band counts by its Boltzmann factor at 300 K, or is left out if it's over 0.04 eV away and flat in some direction. A polaron's mass is the conductivity mass times the factor that Feynman's whole solution gives for the ellipsoid that best fits its band."]}, "run_times": {"this_property": ["r²SCAN DFPT Γ-point phonons, permittivity and Born charges with their ground state (12 atoms, 72 k-points, 288-point k-mesh for the field's response in a reduced basis): 3.7 min on 16 vCPUs (Intel Xeon).", "r²SCAN single point with band energies, 7 runs (12 atoms, 72 k-points): from 4 s (bands at 30 k-points) to 8 s (bands at 40 k-points) on 4 vCPUs (AMD EPYC), summing to 42 s.", "r²SCAN single point with band energies (12 atoms, 72 k-points, bands at 197 k-points): 6 s on 16 vCPUs (Intel Xeon).", "Together these used 64 vCPU-minutes."]}}